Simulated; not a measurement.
{"formula": "Ba3ErRu2O9", "space_group": "P6_3/mmc", "property": "electronic permittivity and Born charges", "method": {"name": "HSE06 perturbation theory, with the ions held, on the structure from r²SCAN, in its magnetic order", "program": "our DFT code", "known_error": "In our tests of HSE06 on 15 magnetic insulators, beside four in which it gave no value or didn't finish, the electronic permittivity was typically 6% from the measured one, and no crystal's mean error was much over 10%, except in two compounds of Eu, whose values were 20 and 51% too high, but no tested crystal had 4f in the core or had a moment on a 4d or 5d metal."}, "notes": ["The indices and the reflectance, at normal incidence, hold well below the gap and above the vibrations, and the polarisability is by Clausius and Mossotti's relation. A single permittivity is a mean over directions, and the single index and the reflectance follow from the mean electronic permittivity. The principal indices are listed lowest first, and the birefringence is their spread.", "Tensors have x along a and y in the plane of a and b, and a Born tensor is that of the atom at its site's listed position, with a row for each direction of the field. An element's sites are numbered in the structure's order.", "The structure's stability wasn't tested in HSE06.", "The remaining notes are on the crystal's structure and ground state.", "Er is calculated as trivalent, with its 4f electrons held in the core, so their moment and levels are left out. Its PAW file is pslibrary's, regenerated with an added f projector that was set by agreement with VASP.", "r²SCAN can choose the wrong magnetic order, or give one to a crystal that really has none."], "caution": "Some of these results are doubtful; see the notes after them.", "structure": {"cell": {"a": 5.895, "c": 14.387}, "sites": [["Ba", "2b", 0, 0, 0.25], ["Ba", "4f", "1/3", "2/3", 0.0967], ["Er", "2a", 0, 0, 0], ["Ru", "4f", "1/3", "2/3", 0.6612], ["O", "6h", 0.5111, 0.0222, 0.25], ["O", "12k", 0.175, 0.35, 0.5877]], "relaxed_in": "r²SCAN", "starting_structure": "a measured one from the Crystallography Open Database"}, "values": {"electronic_permittivity": 5.62, "refractive_index": 2.37, "principal_refractive_indices": [2.184, 2.184, 2.705], "birefringence": 0.521, "reflectance_below_the_gap": 0.165, "electronic_polarisability_Å3_per_formula_unit": 31.3, "electronic_permittivity_tensor": [[4.77, 0, 0], [0, 4.77, 0], [0, 0, 7.32]], "born_charges_e": [{"site": "Ba1", "mean": 2.4, "tensor": [[3.01, 0, 0], [0, 3.01, 0], [0, 0, 1.18]]}, {"site": "Ba2", "mean": 3.01, "tensor": [[2.89, 0, 0], [0, 2.89, 0], [0, 0, 3.26]]}, {"site": "Er", "mean": 6.24, "tensor": [[5.4, 0, 0], [0, 5.4, 0], [0, 0, 7.92]]}, {"site": "Ru", "mean": 4.45, "tensor": [[4.22, 0, 0], [0, 4.22, 0], [0, 0, 4.89]]}, {"site": "O1", "mean": -1.87, "tensor": [[-1.56, 0, 0], [0, -2.75, 0], [0, 0, -1.28]]}, {"site": "O2", "mean": -2.99, "tensor": [[-1.73, 0, 0], [0, -3.66, -1.45], [0, -2.61, -3.59]]}]}, "ground_state": {"method": "r²SCAN", "program": "our DFT code", "energy_above_hull_meV_per_atom": 0, "magnetic_order_without_4f_moments": "antiferromagnetic"}, "notes_on_the_results": {"notes": ["Where the gap without exact exchange is narrow or closed, as it is here, HSE06's electronic permittivity can be far off.", "The remaining notes are on the crystal's structure and ground state.", "Without a U, the gap in r²SCAN of a compound with moments on an open d shell can be several times too narrow.", "The ground state leaves out spin–orbit coupling, which is strong on Ru, and can change or remove the moments, and with them the order and any gap."]}, "run_times": {"this_property": ["Our DFT code, HSE06 single point (30 atoms, 32 k-points, spin-polarised): 7.3 min on 16 vCPUs (AMD EPYC).", "Our DFT code, HSE06 DFPT permittivity and Born charges with their ground state (30 atoms, 32 k-points, spin-polarised): 42 min on 32 vCPUs (AMD EPYC).", "Together these used 24 vCPU-hours."]}}